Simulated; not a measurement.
{"formula": "Ag2Al2Te3S", "space_group": "C2", "property": "point defect", "of": {"defect": "Ag vacancy"}, "method": {"name": "r²SCAN+rVV10 supercell at one k-point, searched from several starting structures in PBEsol, corrected for its size, and set against HSE06's band edges", "program": "VASP 6.6.1, with our DFT code for the band edges and the permittivity, and pydefect 0.10.1 for the correction", "known_error": "This sort of defect wasn't checked systematically, but donors' levels deeper than 0.1 eV were 0.4 eV from measured ones on average, and anion vacancies' 0.6 eV; formation energies were 0.5 eV off for Schottky and Frenkel pairs, nearly all in halides, and a like calculation of neutral oxygen vacancies was 0.8 eV off."}, "notes": ["Charges from +1 to −1 were calculated, in a supercell of 48 atoms whose images lie 11.5 Å apart. There, at one mean-value k-point, away from Γ, VASP relaxed six defect structures with PBEsol, and then, with r²SCAN+rVV10, the best at each charge that the defect held. A relaxation stops, often at its first step in the second functional, once it is predicted to gain under 4 meV more in the first or 8 meV in the second, and that gain is counted. One that runs out of steps may have up to 50 meV left. The size correction (after Kumagai and Oba) uses a static permittivity of 8.9 to 9.5 by axis.", "The remaining notes are on the crystal's structure and ground state.", "r²SCAN+rVV10 puts Cu's and Ag's filled d levels too high, so such a compound's gap is typically 0.6 to 1.1 eV too narrow, and can close."], "caution": "Some of these results are doubtful; see the notes after them.", "values": {"host_band_gap_eV": 2.15, "stable_charges": [0, -1], "transition_levels": [{"charges": "0/-1", "above_valence_band_eV": 0.07, "below_conduction_band_eV": 2.09, "kind": "shallow acceptor"}], "formation_energy_with_fermi_level_at_valence_band_top_eV": {"0": 0.95, "-1": 1.02}, "formation_energy_with_fermi_level_in_mid_gap_eV": -0.06, "growth_for_these_energies": {"favours_the_defect": "most", "chemical_potentials_from_elements_at_0_K_eV": {"Ag": -0.12}, "in_equilibrium_with": ["the phases into which the crystal would decompose, in its place", "elemental Te", "solid Ag₂Te from the Materials Project"]}, "opposite_growth": {"chemical_potentials_from_elements_at_0_K_eV": {"Ag": 0.0}, "in_equilibrium_with": ["the phases into which the crystal would decompose, in its place", "elemental Ag"], "adds_to_formation_energy_eV": 0.12}}, "structure": {"cell": {"a": 12.931, "b": 6.252, "c": 6.12, "beta": 116.75}, "sites": [["Ag", "4c", 0.1121, 0, 0.8313], ["Al", "4c", 0.1183, 0.4647, 0.3849], ["Te", "2a", 0, 0.7032, 0], ["Te", "4c", 0.2476, 0.2207, 0.2635], ["S", "2b", 0, 0.2751, 0.5]], "relaxed_in": "r²SCAN+rVV10", "starting_structure": "a calculated one, made by putting other elements into a structure from the Materials Project or the Crystallography Open Database and relaxing it with the learned potential PET-OMat"}, "ground_state": {"method": "r²SCAN+rVV10", "program": "our DFT code", "energy_above_hull_meV_per_atom": 37, "magnetic_order": "none"}, "notes_on_the_results": {"notes": ["Aligned by the mean electrostatic potential, HSE06's valence-band top lies 0.35 eV below r²SCAN+rVV10's, and its conduction-band bottom 0.12 eV above r²SCAN+rVV10's, whose gap is 1.69 eV with the supercell's settings. These values leave out spin–orbit coupling, which narrows the ground state's gap by 0.09 eV. Unless it is said below, a deep level stays put while those edges move, so its depth changes by that edge's shift.", "The level (0/−1) is shallow: no deeper state of its hole was found by a search that began in PBEsol, and a hydrogen-like model with a calculated band mass of 0.42 free-electron masses binds it by roughly 0.067 eV.", "At a charge of −1, its nearest S (at first 2.55 Å away) moves about 0.1 Å inwards, and its 3 nearest Te (at first 2.76 to 2.82 Å away) move about 0.2 Å inwards.", "These energies put the crystal 37 meV per atom above its competing phases of other formulas, so it is taken as level with them, which narrows the chemical potentials' range or fixes them.", "With the Fermi level less than 1.13 eV below the conduction-band bottom its energy is below zero, so it would form until it had pushed the Fermi level back."]}, "run_times": {"this_property": ["Our DFT code, r²SCAN single point, 2 runs (8 atoms): 8 s (48 k-points) and 11 s (180 k-points) on 4 vCPUs.", "Our DFT code, r²SCAN single point with band energies, 3 runs (8 atoms): from 8 s (48 k-points, bands at 5 k-points) to 20 s (48 k-points, bands at 106 k-points) on 4 vCPUs, summing to 36 s.", "Our DFT code, HSE06 single point with band energies (8 atoms, 50 k-points, bands at 4 k-points): 2.2 min on 16 vCPUs (AMD EPYC).", "Our DFT code, r²SCAN DFPT Γ-point phonons, permittivity and Born charges with their ground state (8 atoms, 72 k-points, further k-points of its own for the field's response): 76 s on 16 vCPUs (Intel Xeon).", "pydefect, finite-size charge corrections, 5 runs: 2 to 3 s each on 4 vCPUs (AMD EPYC), summing to 12 s.", "Its runs, timed or not, include those on the perfect crystal, and any on an element, but not those behind its hull of competing phases."]}}